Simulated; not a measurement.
{"formula": "La3PtO7", "space_group": "Cmcm", "property": "plasma frequency and Fermi velocity", "method": {"name": "r²SCAN", "program": "The DFT code and BoltzTraP2 26.3.1", "known_error": "In our tests on 28 metals, its plasma frequencies missed the measured ones by 13% in the median and were mostly too high, most of all in the magnets Fe and FeSn, at 1.7 and 2.6 times the measured."}, "notes": ["BoltzTraP2 interpolated the bands from 280 irreducible k-points. The sums over the Fermi surface are at 300 K, without spin–orbit coupling. The plasma frequency is Drude's, unscreened. All electrons are taken to have one mean free path λ, which isn't calculated. Correlations that make electrons heavier are left out.", "These are the figures of the magnetic order that is given, and can change much with that order.", "The remaining notes are on the crystal's structure and ground state.", "Without a U, r²SCAN can turn an insulating oxide or halide with moments into a metal.", "The magnetic orders were compared without spin–orbit coupling, which is strong on Pt, and can change which is lowest.", "r²SCAN can give a metal moments that are too large, or that the real one lacks, and can choose the wrong order."], "values": {"plasma_frequency_eV": 0.96, "rms_fermi_velocity_1e5_m_per_s": 1.14, "resistivity_times_mean_free_path_1e-16_ohm_m2": 65.6, "lowest_plasma_frequency_eV": 0.73, "highest_plasma_frequency_eV": 1.14, "resistivity_times_mean_free_path_along_best_axis_1e-16_ohm_m2": 48.8, "resistivity_times_mean_free_path_along_worst_axis_1e-16_ohm_m2": 110, "spin_polarisation_of_current_percent": -100}, "structure": {"cell": {"a": 11.251, "b": 7.487, "c": 7.594}, "sites": [["La", "4a", 0, 0, 0], ["La", "8g", 0.2216, 0.3144, 0.25], ["Pt", "4b", 0, 0.5, 0], ["O", "4c", 0, 0.4078, 0.25], ["O", "8g", 0.1305, 0.0314, 0.25], ["O", "16h", 0.1253, 0.3164, 0.5422]], "relaxed_in": "r²SCAN", "starting_structure": "a calculated one from the Alexandria database"}, "ground_state": {"method": "r²SCAN", "program": "dft", "energy_above_hull_meV_per_atom": 27, "magnetic_order": "ferromagnetic"}, "notes_on_the_results": {"notes": ["The plasma frequency is 1.14 eV along c, 0.96 along b and 0.73 along a, with a root mean square of 0.96.", "The resistivity times λ is 48.8 × 10⁻¹⁶ Ω m² along c, 61.9 along b and 110 along a, with a harmonic mean of 65.6.", "The mean plasma frequency is 0.03 eV for the majority spin and 0.96 eV for the minority spin, which add in squares. In these sums the two spins have 0.00 and 0.39 states per eV and atom. With one relaxation time, the current's spin polarisation is 100%, in favour of the minority spin.", "The remaining notes are on the crystal's structure and ground state.", "The ground state's Fermi level lies about 0.4 eV below a gap of about 1.2 eV, with 2 holes between them for every 22 atoms.", "Spin–orbit coupling takes the ground state's density of states at the Fermi level from 0.40 to 0.52 per eV per atom.", "Spin–orbit coupling takes the ground state's largest spin moment from 0.30 to 0.16 μB."]}, "run_times": {"this_property": ["r²SCAN single point with band energies, 5 runs (22 atoms, 384 k-points, spin-polarised): from 36 s (bands at 48 k-points) to 1.9 min (bands at 320 k-points) on 16 vCPUs (AMD EPYC), summing to 6.8 min.", "BoltzTraP2, band interpolation and Boltzmann transport, 3 runs (22 atoms, 11 bands): from 3 s (48 irreducible k-points) to 4 s (280 irreducible k-points) on 4 vCPUs (AMD EPYC), summing to 11 s.", "Together these used 1.8 vCPU-hours."]}}